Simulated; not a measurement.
{"material": "amorphous Zn₇₅In₂₅ oxide", "family": "amorphous oxide semiconductors", "design": {"base": "Zn", "second": "In", "second_percent": 25, "third": null, "third_percent": 0, "fourth": null, "fourth_percent": 0}, "nominal_atomic_percent": {"In": 11.76, "O": 52.94, "Zn": 35.29}, "method": "One cell of this glass, which learned potentials quenched from the melt and DFT then relaxed. One cell's values scatter about the glass's. Springs kept the hot anions from pairing. So fast a quench leaves more disorder than a real glass has, and the composition may really crystallise or unmix. VASP then calculated the cells in r²SCAN+rVV10 at one k-point, without spin. A cell counts as relaxed if no force is over 0.15 eV/Å. A learned potential proposes how the ions follow a strain or a field, and directions in which it slides are pinned. That can leave one cell's modulus a fifth too high. The moduli are Voigt's averages, an upper bound. Neighbours are counted within 1.32 times the cation's usual distance to its three nearest anions, and their means are over the cations. The mean bond length averages each kind of bond's median. The formation energy is from the elements' crystals and molecules, whose runs had their own cutoff and k-meshes, with no correction. The electrons' responses are plain r²SCAN's. ε∞ is from our DFT code, by perturbation theory on a 3×3×3 mesh, with the cells as VASP had relaxed them. The ions' part of κ is VASP's, with Born charges from a finite field at one k-point. The spectrum is VASP's, of independent electrons on a 3×3×3 mesh, with the empty bands raised by HSE06's shift. Tauc's line is fitted where α is 30,000 to 200,000 per cm, and no gap is given where it ends well below the cells' lowest transitions. The index is at 633 nm, from our DFT code's ε∞, with that spectrum's dispersion.", "check_against_measurements": {"summary": "Against measurements on dense films and bulk glasses of oxides and oxynitrides, this method's mean error, and its root-mean-square error in a change, were: density 1% low and 5% (45 cases); Young's modulus 18% low and 21% (29 cases); index 1% high and 3% (34 cases); dielectric constant κ 3% low and 37% (76 cases); Tauc gap 13% low and 23% (31 cases, and 1 with no value). Over amorphous materials of all sorts, they were 1% high and 2% for 50 bond lengths, and 1% high and 13% for 53 coordination numbers. No formation energy or thermal conductivity was compared. Those cases had ε∞ from VASP's finite field at one k-point, so the index and κ with our DFT code's ε∞ haven't been compared with measurements.", "properties": {"density": {"bar": "met", "least_change_taken_as_resolved": "12%"}, "Young's modulus": {"bar": "missed, with an error in a change of 21% (23% among films), against a bar of 11% and 64% for predicting no change", "least_change_taken_as_resolved": "26%"}, "refractive index": {"bar": "missed, with an error in a change of 4.1% among films, against a bar of 3.5% and 19% for predicting no change", "least_change_taken_as_resolved": "7%"}, "dielectric constant κ": {"bar": "missed, with an error in a change of 37% (45% among films), against a bar of 15% and 90% for predicting no change", "least_change_taken_as_resolved": "57%"}, "mean bond length": {"bar": "missed, with an error in a change of 2.7% among films, against a bar of 2% and 22% for predicting no change", "least_change_taken_as_resolved": "4%"}, "mean coordination number": {"bar": "missed, with an error in a change of 13% (15% among films), against a bar of 10% and 69% for predicting no change", "least_change_taken_as_resolved": "17%"}}}, "atoms_in_the_cell": {"In": 12, "O": 54, "Zn": 36}, "density_g_per_cm3": 6.013, "youngs_modulus_gpa": 96.762, "mean_coordination": 4.521, "mean_bond_length_angstrom": 2.035, "formation_energy_ev_per_atom": -1.6, "static_dielectric_constant": 14.165, "refractive_index": 2.232, "bulk_modulus_gpa": 105.005, "shear_modulus_gpa": 35.933, "electronic_dielectric_constant": 4.531, "hse06_gap_between_levels_at_gamma_ev": 2.021, "failures": [], "structure_from_the_learned_potential": {"cubic_cell_side_angstrom": 10.866, "positions_angstrom": {"In": [[5.337, 4.644, 3.691], [4.025, 7.129, 2.138], [3.465, 7.867, 8.614], [3.201, 1.948, 4.676], [5.976, 2.742, 6.868], [4.949, 10.362, 7.56], [7.723, 6.892, 2.715], [8.188, 1.177, 2.066], [10.552, 7.825, 5.775], [2.26, 3.954, 2.285], [10.171, 9.931, 3.564], [8.328, 8.078, 8.055]], "O": [[0.931, 9.346, 4.985], [7.597, 8.298, 0.959], [6.268, 10.411, 5.909], [3.678, 6.207, 7.144], [2.131, 8.209, 2.509], [6.368, 0.259, 2.572], [3.279, 5.415, 0.914], [0.9, 9.843, 8.031], [2.842, 1.011, 6.54], [3.643, 9.966, 9.166], [3.535, 8.809, 6.618], [4.467, 3.502, 5.63], [6.296, 3.869, 10.438], [8.89, 9.128, 6.136], [4.701, 8.712, 0.935], [5.834, 5.866, 1.869], [10.654, 1.598, 6.308], [0.961, 2.8, 1.087], [3.886, 6.181, 3.991], [7.638, 2.472, 5.726], [9.28, 9.523, 9.303], [9.022, 2.792, 0.995], [9.953, 3.561, 3.819], [1.855, 10.479, 0.437], [9.749, 7.824, 3.591], [10.345, 7.159, 7.756], [0.8, 5.46, 1.965], [9.623, 4.749, 6.411], [8.741, 5.482, 1.532], [9.152, 3.496, 8.866], [0.169, 5.083, 9.947], [5.484, 1.413, 8.298], [6.436, 8.413, 3.629], [6.618, 4.591, 7.5], [6.455, 9.175, 8.736], [1.12, 6.439, 5.052], [7.259, 5.346, 4.285], [6.763, 3.0, 2.714], [6.996, 7.129, 6.688], [1.667, 3.296, 4.285], [9.788, 10.666, 1.546], [3.792, 0.149, 3.75], [0.934, 0.535, 3.29], [8.931, 0.63, 4.075], [4.043, 3.102, 2.955], [5.05, 6.695, 9.508], [1.357, 4.113, 7.128], [8.014, 6.561, 9.567], [1.956, 7.561, 9.931], [0.757, 1.61, 9.076], [7.376, 0.922, 10.73], [4.36, 1.318, 0.469], [10.571, 7.867, 0.28], [8.477, 0.88, 7.791]], "Zn": [[0.672, 6.945, 3.15], [3.058, 7.126, 5.48], [10.204, 4.083, 1.958], [6.428, 7.829, 10.303], [2.252, 9.916, 3.501], [1.891, 0.065, 9.384], [9.537, 6.252, 10.794], [7.628, 4.71, 9.164], [10.27, 0.198, 7.902], [10.721, 5.195, 8.009], [5.521, 10.363, 4.17], [5.685, 1.952, 10.164], [2.008, 10.106, 6.434], [1.391, 2.171, 7.282], [0.74, 0.904, 1.376], [3.093, 4.493, 6.582], [7.88, 5.458, 6.133], [8.607, 2.174, 10.038], [5.0, 5.249, 0.03], [7.127, 8.568, 5.404], [9.203, 9.253, 0.378], [7.586, 10.685, 9.151], [5.557, 6.202, 7.633], [1.43, 8.641, 0.724], [6.291, 9.393, 1.821], [0.354, 3.164, 10.11], [8.092, 3.478, 4.135], [1.577, 5.918, 0.079], [5.148, 1.737, 2.135], [0.362, 4.534, 5.21], [3.893, 10.364, 0.286], [0.225, 8.336, 9.154], [7.387, 4.106, 1.214], [10.811, 1.88, 4.382], [9.218, 2.792, 7.002], [8.126, 0.439, 5.872]]}}, "structure_relaxed_by_dft": {"cubic_cell_side_angstrom": 10.827, "positions_angstrom": {"In": [[5.342, 4.615, 3.681], [4.035, 7.104, 2.148], [3.459, 7.826, 8.577], [3.21, 1.927, 4.67], [5.997, 2.689, 6.852], [4.827, 10.363, 7.487], [7.701, 6.88, 2.705], [8.182, 1.199, 2.032], [10.476, 7.804, 5.766], [2.28, 3.966, 2.315], [10.148, 9.901, 3.524], [8.253, 8.058, 8.045]], "O": [[0.898, 9.3, 4.942], [7.578, 8.283, 0.97], [6.235, 10.41, 5.911], [3.647, 6.169, 7.121], [2.148, 8.164, 2.506], [6.369, 0.28, 2.564], [3.292, 5.38, 0.937], [0.862, 9.774, 7.996], [2.859, 0.976, 6.548], [3.599, 9.919, 9.13], [3.492, 8.778, 6.568], [4.489, 3.463, 5.614], [6.287, 3.853, 10.385], [8.826, 9.135, 6.138], [4.701, 8.669, 0.914], [5.834, 5.86, 1.865], [10.61, 1.537, 6.298], [1.016, 2.817, 1.089], [3.864, 6.121, 3.982], [7.637, 2.456, 5.681], [9.205, 9.527, 9.244], [9.046, 2.774, 0.91], [9.956, 3.534, 3.775], [1.858, 10.43, 0.458], [9.685, 7.795, 3.592], [10.255, 7.123, 7.73], [0.816, 5.454, 1.968], [9.606, 4.738, 6.349], [8.731, 5.47, 1.54], [9.154, 3.519, 8.81], [0.169, 5.081, 9.93], [5.451, 1.391, 8.289], [6.368, 8.383, 3.616], [6.61, 4.552, 7.459], [6.36, 9.116, 8.688], [1.101, 6.428, 5.06], [7.25, 5.332, 4.259], [6.783, 2.992, 2.667], [6.962, 7.096, 6.66], [1.705, 3.306, 4.313], [9.782, 10.652, 1.526], [3.793, 0.14, 3.761], [0.969, 0.553, 3.285], [8.909, 0.63, 4.042], [4.054, 3.083, 2.954], [5.018, 6.648, 9.473], [1.359, 4.067, 7.142], [7.971, 6.555, 9.558], [1.956, 7.52, 9.9], [0.688, 1.567, 9.077], [7.333, 0.917, 10.714], [4.304, 1.329, 0.459], [10.522, 7.875, 0.275], [8.397, 0.95, 7.831]], "Zn": [[0.66, 6.925, 3.154], [3.04, 7.101, 5.458], [10.197, 4.066, 1.917], [6.361, 7.808, 10.298], [2.263, 9.873, 3.469], [1.853, 0.036, 9.362], [9.516, 6.245, 10.765], [7.621, 4.709, 9.118], [10.176, 0.178, 7.943], [10.676, 5.159, 7.987], [5.533, 10.337, 4.152], [5.65, 1.965, 10.139], [1.941, 10.066, 6.396], [1.376, 2.131, 7.292], [0.768, 0.931, 1.366], [3.076, 4.455, 6.521], [7.858, 5.438, 6.107], [8.586, 2.115, 9.909], [4.998, 5.224, 0.033], [7.06, 8.55, 5.396], [9.154, 9.267, 0.351], [7.433, 10.652, 9.108], [5.527, 6.144, 7.6], [1.436, 8.591, 0.725], [6.272, 9.392, 1.805], [0.305, 3.153, 10.1], [8.097, 3.476, 4.103], [1.605, 5.874, 0.084], [5.146, 1.74, 2.103], [0.374, 4.527, 5.179], [3.887, 10.322, 0.273], [0.22, 8.27, 9.126], [7.41, 4.093, 1.167], [10.778, 1.858, 4.376], [9.206, 2.796, 6.954], [8.132, 0.423, 5.865]]}}, "run_times": ["r²SCAN response to a field in our DFT code, 4 runs (102 atoms): 30 to 40 s each on one H100."]}